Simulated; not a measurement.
{"formula": "Rb2BeSiSe4", "space_group": "Fddd", "property": "spin–orbit splittings at the band edges", "method": {"name": "r²SCAN with spin–orbit coupling", "program": "dft", "known_error": "In our tests on 11 semiconductors with no atom heavier than tellurium, r²SCAN's split-off energies were typically 5% under the measured ones (in Carrier and Wei, arXiv:cond-mat/0403409), while its gaps are usually too narrow, and its spin splittings have had only one test against measurement (Sakano et al., arXiv:1205.3005)."}, "notes": ["The bands, and so the gap, were made self-consistent with spin–orbit coupling, with no atom moved.", "The crystal has an inversion, which with time reversal keeps every level twofold, so no band's spins are split.", "Coordinates of k are in the reciprocal axes of the conventional cell.", "The remaining notes are on the crystal's structure and ground state.", "The gap in r²SCAN+rVV10 is typically 20 to 30% too narrow, by our tests."], "values": {"r²SCAN_gap_without_the_coupling_eV": 2.76, "r²SCAN_gap_with_the_coupling_eV": 2.76, "valence_top_at": "Γ", "conduction_bottom_at": "near k = (0.34, 0.99, 0.97)", "valence_spin_splitting_meV": 0, "valence_spin_splitting_coefficient_α_eV_Å": 0, "conduction_spin_splitting_meV": 0, "conduction_spin_splitting_coefficient_α_eV_Å": 0}, "structure": {"origin_choice": 2, "cell": {"a": 5.703, "b": 13.408, "c": 24.153}, "sites": [["Rb", "16g", 0.125, 0.125, 0.3048], ["Be", "8a", 0.125, 0.125, 0.125], ["Si", "8b", 0.125, 0.125, 0.625], ["Se", "32h", 0.1245, 0.2826, 0.4267]], "relaxed_in": "r²SCAN+rVV10", "starting_structure": "a calculated one from the Alexandria database"}, "ground_state": {"method": "r²SCAN+rVV10", "program": "dft", "energy_above_hull_meV_per_atom": 12, "magnetic_order": "none"}, "notes_on_the_results": {"notes": ["Without the coupling, neither edge is a threefold level that lies clear of the other bands, so no split-off energy is given."]}, "run_times": {"this_property": ["r²SCAN single point, 2 runs (16 atoms): 13 s (20 k-points) and 27 s (80 k-points) on 4 vCPUs (Intel Xeon).", "r²SCAN single point with band energies, 2 runs (16 atoms, 20 k-points): 12 s (bands at 59 k-points) and 13 s (bands at 64 k-points) on 16 vCPUs (AMD EPYC).", "r²SCAN+SOC single point with band energies (16 atoms, 20 k-points, with a search for the band edges over many further k-points): 24 s on 16 vCPUs (AMD EPYC).", "Together these used 16 vCPU-minutes."]}}